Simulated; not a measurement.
{"formula": "Na3Pr2NdSe6", "space_group": "C2/m", "property": "refractive index and optical absorption", "method": {"name": "r²SCAN+rVV10 by independent particles, moved to HSE06's gap, without excitons, local fields, phonons or spin–orbit coupling", "program": "our DFT code", "known_error": "We have no test with 4f electrons held in the core, and in our tests on 54 other crystals with direct gaps over 1.2 eV, it missed the refractive index measured below the gap by 3% on average."}, "notes": ["The 4f electrons of Pr and Nd are held in the core, so every transition from or to them is missing, and the real crystal can absorb light below these onsets.", "The onsets share the error of HSE06's gap. In our tests on six semiconductors with 4f electrons in the core, HSE06's gap was narrower than the measured one, mostly an edge of absorption, by 0.35 eV on average and by up to 0.6.", "Coordinates of k are in the reciprocal axes of the conventional cell.", "The remaining notes are on the crystal's structure and ground state.", "Pr and Nd are calculated as trivalent, with their 4f electrons held in the core, so those moments and levels are left out. Their PAW files are pslibrary's, regenerated with an added f projector that was set by agreement with VASP.", "The gap in r²SCAN+rVV10 is usually too narrow, but the 4f levels that are left out, above all Pr's and Tb's, can really lie inside a wide gap, and make the real one narrower still."], "caution": "Some of these results are doubtful; see the notes after them.", "values": {"refractive_index_at_long_wavelengths": 2.4, "electronic_permittivity": 5.75, "refractive_index_at_589_nm": 2.58, "refractive_index_at_589_nm_by_polarisation": {"perpendicular to the ab plane": 2.46, "along b": 2.64, "along a": 2.64}, "birefringence_at_long_wavelengths": 0.136, "birefringence_at_589_nm": 0.183, "abbe_number": null, "onset_of_direct_absorption_at_1_per_μm_eV": 3.23, "onset_above_band_gap_eV": 0.73, "onset_of_direct_absorption_at_10_per_μm_eV": 3.3, "direct_absorption_at_589_nm_per_μm": 0, "efficiency_of_an_ideal_solar_cell_0.5_μm_thick_by_direct_absorption_percent": 2.0}, "structure": {"cell": {"a": 7.397, "b": 12.808, "c": 7.312, "beta": 109.72}, "sites": [["Na", "2a", 0, 0, 0], ["Na", "4g", 0, 0.3332, 0], ["Pr", "4h", 0, 0.1667, 0.5], ["Nd", "2d", 0, 0.5, 0.5], ["Se", "4i", 0.2493, 0, 0.7415], ["Se", "8j", 0.2464, 0.3343, 0.7417]], "relaxed_in": "r²SCAN+rVV10", "starting_structure": "a calculated one from the Alexandria database"}, "ground_state": {"method": "r²SCAN+rVV10", "program": "our DFT code", "energy_above_hull_meV_per_atom": 0, "magnetic_order_without_4f_moments": "none"}, "notes_on_the_results": {"notes": ["Every transition is moved up by 0.48 eV, which makes the least direct gap 2.89 eV, as in HSE06. The band gap in HSE06 is 2.49 eV, and without phonons nothing is absorbed between the two.", "The transition across r²SCAN+rVV10's least direct gap, at the zone-boundary point k = (0.5, 0.5, −0.5), is forbidden or nearly so: its Kane energy 2|p|²/m is under 0.01 eV. The first transition at that point whose mean Kane energy is 1 eV or more lies 0.39 eV higher.", "Direct absorption that is under 1 per μm, but can still matter in a thick piece, begins at the least direct gap of 2.89 eV.", "The polarisations' onsets lie close together: their spread, from where one reaches 1 per μm to where all do, is 0.02 eV.", "Up to 10 eV, the mean ε₂, smoothed by 0.1 eV, has peaks of 10 at 3.8 eV, 11 at 6.3 eV and 9.9 at 6.8 eV.", "The mean index rises by 0.1747 from 656 to 486 nm, for an Abbe number of 9.1, which doesn't count, since with phonons the crystal would absorb some of that light across its indirect gap.", "Sunlight (AM1.5G) offers 6.3 mA/cm² above the band gap of 2.49 eV, of which a film 500 nm thick on a mirror, with no reflection at its front, absorbs 1.0 by direct transitions. With only the radiative loss of a perfect absorber with that gap, a film's efficiency would be 2.0%. With so indirect a gap a real film also absorbs with a phonon's help, as silicon does, and could be far more efficient."]}, "run_times": {"this_property": ["Our DFT code, HSE06 single point with band energies (12 atoms, 30 k-points, bands at 6 k-points): 3.9 min on 16 vCPUs (Intel Xeon).", "Our DFT code, r²SCAN+rVV10 single point with independent-particle optics (12 atoms, 60 k-points, 30-point k-mesh for the optics, 152 bands, k·p interpolation between the k-points): 2.9 min on 4 vCPUs (Intel Xeon).", "Our DFT code, r²SCAN+rVV10 single point with independent-particle optics (12 atoms, 60 k-points, 1 k-point for the optics, 37 empty bands): 57 s on 4 vCPUs (Intel Xeon).", "Together these used 78 vCPU-minutes."]}}